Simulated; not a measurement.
{"formula": "NdIr2B2", "space_group": "Fddd", "property": "Bader charges", "method": {"name": "r²SCAN, with Bader's analysis of the density", "program": "our DFT code", "known_error": "In our tests on ten compounds of lanthanides with 4f in the core, our DFT code's charge on the lanthanide was 0.03 to 0.08 e higher than VASP's, and no other element's differed by more."}, "notes": ["A Bader charge is not an oxidation state: in a salt it's usually smaller, and in an alloy it also counts how the atoms share the space.", "Our own script averages the atoms' charges, and gives any maximum of the density on a bond between two like atoms of a non-metal or metalloid to those atoms.", "Electrons between the atoms, as in an electride, count as an atom's unless the density has a maximum there.", "The values leave out spin–orbit coupling.", "The remaining notes are on the crystal's structure and ground state.", "Nd is calculated as trivalent, with its 4f electrons held in the core, so their moment and levels are left out. Its PAW file is pslibrary's, regenerated with an added f projector that was set by agreement with VASP.", "The ground state's values with spin–orbit coupling are our DFT code's without it, plus the changes that VASP finds in r²SCAN, since our DFT code can't add it with our PAW files that hold 4f electrons in the core."], "caution": "The crystal's structure or ground state is in some doubt; see the notes after the results.", "values": {"mean_charges_e": {"Nd": 1.7, "Ir": -0.9, "B": 0.05}, "mean_basin_volumes_Å3": {"Nd": 18.6, "Ir": 19.7, "B": 8.5}}, "structure": {"origin_choice": 2, "cell": {"a": 6.052, "b": 9.384, "c": 10.576}, "sites": [["Nd", "8a", 0.125, 0.125, 0.125], ["Ir", "16g", 0.125, 0.125, 0.4948], ["B", "16f", 0.125, 0.4461, 0.125]], "relaxed_in": "r²SCAN", "starting_structure": "a calculated one from the Materials Project"}, "ground_state": {"method": "r²SCAN", "program": "our DFT code", "energy_above_hull_meV_per_atom": 0, "magnetic_order_without_4f_moments": "none"}, "notes_on_the_results": {"notes": ["The remaining notes are on the crystal's structure and ground state.", "Learned potentials relaxed some other structures of this formula and put them higher, and DFT didn't calculate them, so one may still be lower."]}, "run_times": {"this_property": ["Our DFT code, r²SCAN single point with Bader charges (10 atoms, 576 k-points): 48 s on 4 vCPUs (AMD EPYC)."]}}